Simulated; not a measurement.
{"formula": "Ti2NbRh5", "space_group": "Pbam", "property": "optical response and colour of a metal", "method": {"name": "r²SCAN", "program": "dft", "known_error": "In our tests on 21 metals, its reflectance near 633 nm missed the measured one by 4 percentage points in the median, but by 19 to 28 in copper, TiN and AuAl₂, and in an earlier test by 38 in VN."}, "notes": ["The spectrum is that of independent particles, without local fields or spin–orbit coupling. The free electrons' damping isn't calculated, but taken as 0.1 eV. The transitions between bands are smeared by 0.1 eV, and their lifetimes, which would smooth peaks and dips, are left out.", "A reflectance is a flat surface's at normal incidence, and the colour is that of its mirror reflection in daylight. They and ε are means over polarisations. The film is free-standing and has that mean ε, and the sunlight is AM1.5G. The sphere is far smaller than the wavelength, and a value for a range is a mean over photon energy. The dip is the lowest clear local minimum from 390 to 750 nm, and its place is only rough.", "The lowest plasmon is taken as the first energy at which ε₁ rises through zero with an ε₂ under 2, or under 5 if that zero is sharp. The strongest peak of energy loss can lie far higher. Over 8 eV ε₁ often grazes zero, so the plasmon can be many eV wide, and another zero could have counted. Its energy hasn't been tested against measurement."], "structure": {"cell": {"a": 5.414, "b": 10.579, "c": 4.131}, "sites": [["Ti", "4g", 0.1625, 0.3534, 0], ["Nb", "2b", 0, 0, 0.5], ["Rh", "2d", 0, 0.5, 0.5], ["Rh", "4g", 0.1928, 0.1081, 0], ["Rh", "4h", 0.0963, 0.7623, 0.5]], "relaxed_in": "r²SCAN", "starting_structure": "a calculated one from the Alexandria database"}, "values": {"unscreened_plasma_energy_of_free_electrons_eV": 2.9, "least_unscreened_plasma_energy_over_polarisations_eV": 2.6, "polarisation_of_plasmon_and_onset": "along b", "lowest_plasmon_eV": 10.98, "interband_onset_eV": null, "reflectance_percent": {"450 nm": 57, "550 nm": 56, "633 nm": 57, "650 nm": 57}, "permittivity_at_633_nm": {"ε1": 9.1, "ε2": 31}, "dip_in_reflectance": {"wavelength_nm": 560, "reflectance_percent": 56}, "interband_ε2": {"0.5 eV": 86, "0.75 eV": 51, "1 eV": 41, "1.25 eV": 38, "1.5 eV": 35, "2 eV": 30, "3 eV": 31, "5 eV": 11}, "colour_CIELAB": {"L*": 80, "a*": 1, "b*": -2, "C*": 2}, "sunlight_absorbed_by_an_opaque_piece_percent": 40, "daylight_through_a_10_nm_film_percent": 14, "width_of_hyperbolic_range_eV": 0.0, "absorption_of_a_small_sphere_in_water_um2_per_um3": {"400 to 700 nm": 7.7, "700 to 1350 nm": 3.4}, "mean_interband_ε2_from_800_to_2500_nm": 47}, "ground_state": {"method": "r²SCAN", "program": "dft", "energy_above_hull_meV_per_atom": 32, "magnetic_order": "none"}, "notes_on_the_results": {"notes": ["The free electrons' plasma energy is 2.90 eV (2.6 along a, 3.2 along b and 2.8 along c). The plasmon is given for light polarised along b, where the crystal conducts best. That polarisation's ε₁ first rises through zero at 0.33 eV, but with an ε₂ of 129 that is too damped to count as a plasmon. The lowest zero that is sharp, or has little loss, is the plasmon at 10.98 eV.", "For light polarised along b, the ε₂ of the transitions between bands is already over 1 at 0.3 eV, the lowest energy that is looked at, so no onset is given. A clear window, in which it stays under 1 just above the plasmon, is looked for only where the plasmon lies under 5 eV.", "The absorption of a small sphere of it in water has no strong, clear peak between 0.5 and 5 eV, but rises to 37 μm² per μm³ by 5 eV. The sphere's plasmon needs ε₁ near −3.5 and a small ε₂.", "From 0.49 eV to 0.95 eV, ε₁ is negative for one polarisation and positive for another, and that is the widest of several such stretches. But to count as hyperbolic it has to be larger in size than ε₂ in both, and no such range is 0.05 eV wide. Within that stretch it comes nearest at 0.74 eV, where ε is 13 + 44i along a, −16 + 57i along b and 12 + 61i along c."]}, "run_times": {"this_property": ["r²SCAN single point with independent-particle optics (16 atoms, 252 k-points, 126-point k-mesh for the optics, 277 bands, k·p interpolation between the k-points): 2.3 min on 4 vCPUs (AMD EPYC)."]}}